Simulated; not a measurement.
{"formula": "Pb3O4", "space_group": "P4_2/mbc", "property": "core-level shift in X-ray photoemission", "of": {"line": "Pb 4f", "reference": "lead, in space group 225"}, "method": {"name": "r²SCAN without spin–orbit coupling, with a core electron taken out of one atom in a supercell of 56 atoms, and the valence electrons relaxed (ΔSCF). Our own script subtracts the reference crystal's result", "program": "VASP 6.6.1, with our DFT code and pydefect 0.10.1 for a charged supercell's images", "known_error": "In our tests on 16 lines of oxides with a gap, 11 shifts were 0.4 to 1.5 eV above the measured ones, by 1.1 on average, and the others, which were Ti's and those of the narrow-gap Bi₂O₂Se, were up to 0.8 below them."}, "notes": ["The hole leaves the supercell charged. The screening part includes a correction of +0.39 eV for its periodic images, with the electrons' permittivity of 5.2 to 5.3 that our DFT code gives in r²SCAN.", "Counted from the valence band's top, as the known error's measurements of such crystals are too, a shift tells as much of that top as of the atom's charge. Counted from the Fermi level, as most spectra are, the line would lie higher by up to that top's real distance from the conduction band. The top is r²SCAN's, whose error differs between kinds of state, so a small shift between two crystals with unlike tops may be the functional's.", "The sites of Pb are numbered as the structure lists them, and a value without a site is the mean over its atoms.", "A positive shift is a higher binding energy than the reference's. The initial-state part is from the level's depth in the ground state, and the screening part is positive where the hole is screened less well than in the reference. Satellites, vibrations and surfaces are left out.", "The level's depth is from the crystal's own cell, and the screening part from two runs of the supercell with the same settings, with the hole and without. There the hole's atom is a species of its own, and the others may have softer PAW files.", "The reference was calculated at its measured structure.", "The remaining notes are on the crystal's structure and ground state.", "The gap in r²SCAN is typically 20 to 30% too narrow, by our tests."], "values": {"binding_energy_from_the_valence_band_top_eV": 136.32, "binding_energy_shift_eV": -0.58, "initial_state_part_eV": -1.99, "screening_part_eV": 1.41, "binding_energy_from_the_valence_band_top_by_site_eV": {"Pb1": 136.21, "Pb2": 136.38}, "binding_energy_shift_by_site_eV": {"Pb1": -0.69, "Pb2": -0.52}, "initial_state_part_by_site_eV": {"Pb1": -1.93, "Pb2": -2.01}, "screening_part_by_site_eV": {"Pb1": 1.24, "Pb2": 1.49}, "counted_from": "the valence band's top", "reference_counted_from": "the Fermi level"}, "structure": {"cell": {"a": 8.902, "c": 6.631}, "sites": [["Pb", "4d", 0, 0.5, 0.25], ["Pb", "8h", 0.1453, 0.1641, 0], ["O", "8g", 0.3289, 0.8289, 0.25], ["O", "8h", 0.0945, 0.6342, 0]], "relaxed_in": "r²SCAN", "starting_structure": "a measured one from the Crystallography Open Database"}, "ground_state": {"method": "r²SCAN", "program": "our DFT code", "energy_above_hull_meV_per_atom": 0, "magnetic_order": "none"}, "run_times": {"this_property": ["Our DFT code, r²SCAN DFPT permittivity and Born charges with their ground state (28 atoms, 54 k-points, 54-point k-mesh for the density and further k-points of its own for the field's response): 32 s on 16 vCPUs (AMD EPYC).", "pydefect, image-charge correction: 2 s on 4 vCPUs (Intel Xeon).", "Its runs, timed or not, include those on its reference."]}}